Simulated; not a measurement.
{"formula": "CaGeO3", "space_group": "Pnma", "property": "point defect", "of": {"defect": "interstitial H"}, "method": {"name": "r²SCAN supercell at one k-point, searched from several starting structures in PBEsol, corrected for its size, and set against HSE06's band edges", "program": "VASP 6.6.1, with our DFT code for the band edges and the permittivity, and pydefect 0.10.1 for the correction", "known_error": "Hydrogen's levels were 0.07 eV from measured ones on average in eight semiconductors, though in wide gaps it came out deep where a shallow state is also seen; formation energies were 0.5 eV off for Schottky and Frenkel pairs, nearly all in halides, and a like calculation of neutral oxygen vacancies was 0.8 eV off."}, "notes": ["Charges from +1 to −1 were calculated, in a supercell of 80 atoms whose images lie 10.5 Å apart. There, at one mean-value k-point, away from Γ, VASP relaxed eleven defect structures with PBEsol, and then, with r²SCAN, the best at each charge that the defect held. A relaxation stops, often at its first step in the second functional, once it is predicted to gain under 4 meV more in the first or 8 meV in the second, and that gain is counted. One that runs out of steps may have up to 50 meV left. The size correction (after Kumagai and Oba) uses a static permittivity of 17.1 to 19.0 by axis.", "Only its likeliest places were calculated, so a lower one may have been missed. Only the nearest neighbours are listed, so longer bonds may be left out. HSE06 often makes so wide a gap too narrow, by a few tenths of an eV or, in the widest, by over 2 eV, so levels may lie further from one edge or both than is given, and one just inside the true gap may be missed. The edges' error also passes into the formation energies of charged states, and of those with a shallow or localised carrier.", "The remaining notes are on the crystal's structure and ground state.", "A real form can lie above another if it is made at high pressure or temperature. DFT can also misrank two forms, as r²SCAN puts rutile above anatase, and hcp Co above bcc.", "The gap in r²SCAN is typically 20 to 30% too narrow, by our tests."], "structure": {"cell": {"a": 5.285, "b": 7.449, "c": 5.261}, "sites": [["Ca", "4c", 0.035, 0.25, 0.493], ["Ge", "4a", 0, 0, 0], ["O", "4c", 0.4882, 0.25, 0.5676], ["O", "8d", 0.2145, 0.5351, 0.7136]], "relaxed_in": "r²SCAN", "starting_structure": "a calculated one from the Materials Project"}, "values": {"host_band_gap_eV": 3.88, "stable_charges": [1, 0], "transition_levels": [{"charges": "+1/0", "above_valence_band_eV": 3.86, "below_conduction_band_eV": 0.02, "kind": "shallow donor"}], "formation_energy_with_fermi_level_at_valence_band_top_eV": {"+1": -1.38, "0": 2.48}, "formation_energy_with_fermi_level_in_mid_gap_eV": 0.56, "growth_for_these_energies": {"favours_the_defect": "most", "chemical_potentials_from_elements_at_0_K_eV": {"H": -0.71}, "in_equilibrium_with": ["H₂ gas at 1000 K and 1 bar"]}}, "ground_state": {"method": "r²SCAN", "program": "our DFT code", "energy_above_hull_meV_per_atom": 65, "magnetic_order": "none"}, "notes_on_the_results": {"notes": ["Aligned by the mean electrostatic potential, HSE06's valence-band top lies 0.83 eV below r²SCAN's, and its conduction-band bottom 0.21 eV above r²SCAN's, whose gap is 2.85 eV with the supercell's settings. Unless it is said below, a deep level stays put while those edges move, so its depth changes by that edge's shift.", "The level (+1/0) is shallow: no deeper state of its electron was found by a search that began in PBEsol, and a hydrogen-like model with a calculated band mass of 0.51 free-electron masses binds it by roughly 0.021 eV.", "At a charge of +1, it has 1 O at 0.99 Å.", "H₂ is taken as no richer than at 1000 K and 1 bar, and all else is at 0 K. Steam and hydrogen's other gaseous compounds are counted only as solids at 0 K, so in a crystal that hydrogen reduces easily the true formation energy is higher. With the Fermi level less than 1.38 eV above the valence-band top its energy is below zero, so it would form until it had pushed the Fermi level back.", "The remaining notes are on the crystal's structure and ground state.", "The crystal lies 65 meV per atom above another structure of this formula, one from the Materials Project in space group I4_1/a."]}, "run_times": {"this_property": ["Our DFT code, r²SCAN single point (20 atoms, 54 k-points): 9 s on 4 vCPUs (AMD EPYC).", "Our DFT code, HSE06 single point (20 atoms, 54 k-points): 46 s on 16 vCPUs (AMD EPYC).", "Our DFT code, r²SCAN single point with band energies (20 atoms, 96 k-points, bands at 4 k-points): 15 s on 4 vCPUs (AMD EPYC).", "Our DFT code, r²SCAN DFPT Γ-point phonons, permittivity and Born charges with their ground state (20 atoms, 72 k-points, further k-points of its own for the field's response): 61 s on 16 vCPUs (AMD EPYC).", "pydefect, finite-size charge corrections, 12 runs: 2 to 3 s each on 4 vCPUs, summing to 25 s.", "Its runs, timed or not, include those on the perfect crystal, and any on an element, but not those behind its hull of competing phases."]}}